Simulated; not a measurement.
{"formula": "Sc3Ir7B2", "space_group": "Cmmm", "property": "optical response and colour of a metal", "method": {"name": "r²SCAN", "program": "dft", "known_error": "In our tests on 21 metals, its reflectance near 633 nm missed the measured one by 4 percentage points in the median, but by 19 to 28 in copper, TiN and AuAl₂, and in an earlier test by 38 in VN."}, "notes": ["The spectrum is that of independent particles, without local fields or spin–orbit coupling. The free electrons' damping isn't calculated, but taken as 0.1 eV. The transitions between bands are smeared by 0.1 eV, and their lifetimes, which would smooth peaks and dips, are left out.", "A reflectance is a flat surface's at normal incidence, and the colour is that of its mirror reflection in daylight. They and ε are means over polarisations. The film is free-standing and has that mean ε, and the sunlight is AM1.5G. The sphere is far smaller than the wavelength, and a value for a range is a mean over photon energy. The dip is the lowest clear local minimum from 390 to 750 nm, and its place is only rough.", "The lowest plasmon is taken as the first energy at which ε₁ rises through zero with an ε₂ under 2, or under 5 if that zero is sharp. The strongest peak of energy loss can lie far higher. Over 8 eV ε₁ often grazes zero, so the plasmon can be many eV wide, and another zero could have counted. Its energy hasn't been tested against measurement."], "values": {"unscreened_plasma_energy_of_free_electrons_eV": 2.75, "least_unscreened_plasma_energy_over_polarisations_eV": 2.16, "polarisation_of_plasmon_and_onset": "along c", "lowest_plasmon_eV": 14.56, "interband_onset_eV": null, "reflectance_percent": {"450 nm": 53, "550 nm": 50, "633 nm": 51, "650 nm": 52}, "permittivity_at_633_nm": {"ε1": 8.7, "ε2": 22}, "dip_in_reflectance": {"wavelength_nm": 570, "reflectance_percent": 50}, "interband_ε2": {"0.5 eV": 32, "0.75 eV": 26, "1 eV": 29, "1.25 eV": 26, "1.5 eV": 28, "2 eV": 22, "3 eV": 19, "5 eV": 12}, "colour_CIELAB": {"L*": 77, "a*": -1, "b*": -2, "C*": 2}, "sunlight_absorbed_by_an_opaque_piece_percent": 46, "daylight_through_a_10_nm_film_percent": 19, "width_of_hyperbolic_range_eV": 0.0, "absorption_of_a_small_sphere_in_water_um2_per_um3": {"400 to 700 nm": 9.6, "700 to 1350 nm": 3.5}, "mean_interband_ε2_from_800_to_2500_nm": 27}, "structure": {"cell": {"a": 4.086, "b": 20.617, "c": 4.102}, "sites": [["Sc", "2a", 0, 0, 0], ["Sc", "4i", 0, 0.1917, 0], ["Ir", "2c", 0.5, 0, 0.5], ["Ir", "4i", 0, 0.4068, 0], ["Ir", "4j", 0, 0.0966, 0.5], ["Ir", "4j", 0, 0.2934, 0.5], ["B", "4j", 0, 0.3913, 0.5]], "relaxed_in": "r²SCAN", "starting_structure": "a calculated one from the Alexandria database"}, "ground_state": {"method": "r²SCAN", "program": "dft", "energy_above_hull_meV_per_atom": 107, "magnetic_order": "none"}, "notes_on_the_results": {"notes": ["The free electrons' plasma energy is 2.75 eV (2.9 along a, 2.2 along b and 3.1 along c). The plasmon is given for light polarised along c, where the crystal conducts best. That polarisation's ε₁ first rises through zero at 0.59 eV, but with an ε₂ of 26 that is too damped to count as a plasmon. The lowest zero that is sharp, or has little loss, is the plasmon at 14.56 eV.", "Up to 8 eV, the mean ε₂ of the transitions between bands has a local peak of 27 at 2.5 eV. For light polarised along c, the ε₂ of the transitions between bands is already over 1 at 0.3 eV, the lowest energy that is looked at, so no onset is given. A clear window, in which it stays under 1 just above the plasmon, is looked for only where the plasmon lies under 5 eV.", "At 633 nm, depending on the polarisation, it reflects 48% along a, 56% along b and 47% along c, a contrast of 9 points.", "The absorption of a small sphere of it in water has no strong, clear peak between 0.5 and 5 eV, but rises to 43 μm² per μm³ by 5 eV. The sphere's plasmon needs ε₁ near −3.5 and a small ε₂.", "From 3.59 eV to 4.07 eV, ε₁ is negative for one polarisation and positive for another, and that is the widest of several such stretches. But to count as hyperbolic it has to be larger in size than ε₂ in both, and no such range is 0.05 eV wide. Within that stretch it comes nearest at 3.72 eV, where ε is 1.9 + 20i along a, −2.0 + 20i along b and 3.4 + 17i along c."]}, "run_times": {"this_property": ["r²SCAN single point with independent-particle optics (12 atoms, 432 k-points, 185 bands, k·p interpolation between the k-points): 3.3 min on 4 vCPUs (Intel Xeon)."]}}